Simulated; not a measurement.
{"reaction": "[SbF₄(OH)₂]⁻ + 2 H⁺ + 2 e⁻ ⇌ [SbF₄(H₂O)]⁻ + H₂O", "what": "Reduction of Sb(V) with 4 × fluoride, at a net charge of −1, to Sb(III), with a proton for each electron", "ligand": {"name": "fluoride", "as_a_neutral_molecule": "HF", "SMILES_without_its_movable_protons,_and_with_its_donors_numbered": "[F-:1]"}, "about": "An equilibrium in water at 25 °C and infinite dilution, of the sort that decides what wet etches, cleans and polishes dissolve and keep in solution. A complex here has one central atom, and is given in its lowest form found, with whatever number of bound waters that has. Ions and ligands are crossed to fill series, so many of these species would really precipitate, polymerise or react further, or form too slowly to be seen, and none of that is considered.", "series": ["Reduction of M(V) with 4 × fluoride, at a net charge of −1, to M(III), with a proton for each electron", "Reduction of Sb(V) with 4 × L, at a net charge of −1, to Sb(III), with a proton for each electron", "Reduction of Sb(V) with n × fluoride, at a net charge of −1, to Sb(III), with a proton for each electron", "Reduction of Sb(V) with 4 × fluoride, at a net charge of q, to Sb(III), with a proton for each electron"], "method": {"solvent": "There are two models of the water, both inside a continuum. The fuller one gives each solute 12 explicit outer waters, beyond any that are bound to its centre. The other has no outer waters. The continuum has no hydrogen bonds, and hydrates small or highly charged ions too weakly, so without outer waters a reaction that neutralises charge is often too favourable by many powers of ten.", "structures": "The learned potential OrbMol-v2, with a cheap continuum and corrections from DFT, searched the number of bound waters, the donors, the protons' places, the shape and the conformation. The lowest forms were then relaxed in B3LYP-D4 by PySCF, in C-PCM water with SMD's radii, with def2-SVP on H to F, def2-TZVP on heavier atoms (less the main groups' f functions), and diffuse functions on N, chalcogens and halogens. They were ranked by their free energy in ωB97M-V, the main method, less 8 kJ/mol for each bound water, which is our estimate of its gain from outer waters. The lowest was given outer waters, as were any close second and any likely form with one or two more bound waters, which may last only among outer ones. The lowest of those was then taken, by that method and the potential's vibrations, or by DFT's own where those were in doubt. It's used in every method. The model with no outer waters uses the form from which that cluster was begun, which needn't be its own lowest. Except under its clusters, a species is described below as it is with no outer waters.", "outer_waters": "The learned potential searched about 250 arrangements of the outer waters on that form, and B3LYP-D4 relaxed the whole of the likeliest cluster in which the solute keeps its protons and ligands. Its vibrations are from one-sided differences of DFT's forces, less the potential's estimate of their anharmonic error. A solute X has the chemical potential of X(H₂O)₁₂, less that of (H₂O)₁₂ at a twelfth of the liquid's concentration. One minimum so stands for the liquid's many arrangements. Bound waters may come off as it relaxes, which leaves more than 12 outer ones, and those further ones are subtracted at water's own chemical potential. The solute's conformation isn't searched again among the waters, so it may keep an inner hydrogen bond that they would really open. A free ligand, or an ion with only water's ligands, usually has the mean of two or three independent searches. Any CCSD(T) value with outer waters is ωB97M-V's, plus what CCSD(T) changes in the reaction without them, in which each proton is for this counted as H₃O⁺ less H₂O. There is none if a species has another form among the waters.", "free_energies": "All methods share the terms for nuclear motion: a rigid rotor with B3LYP-D4's unscaled harmonic vibrations, from differences of its forces, with Grimme's free-rotor entropy for modes under about 100 cm⁻¹. Small imaginary wavenumbers, which waters' nearly free turns often give, count as real. The terms include the spin's multiplicity and the symmetry number, which for a complex and its clusters is that of its donors on the nearest ideal polyhedron, halved if it's chiral and its ligand isn't. A linear complex has the whole molecule's, if that is larger. Other forms, conformers and orbital degeneracy aren't counted. Solutes are at 1 mol/L, and water is the pure liquid.", "energies": "Final energies are single points by PySCF, in the def2-TZVPD basis with density fitting, in SMD's continuum of water at 25 °C, with SMD18's radii for Br and I and at least 2 Å for each metal. Elements past Kr have def2's scalar-relativistic core potentials, and there is no other relativity, no spin–orbit coupling and no counterpoise correction. The second continuum is C-PCM, with 1.2 times the van der Waals radii (1.32 Å for H, and at least 2.4 Å for metals) and no surface tensions. The values in a vacuum are on the same structures. There most ions with two or more negative charges don't bind their last electrons, which only the basis holds in. CCSD(T) is a composite estimate of its basis limit in a vacuum, with ωB97M-V's solvation energy added: Hartree–Fock in quadruple zeta, MP2's correlation extrapolated from triple and quadruple zeta (both by PySCF), and Psi4's DLPNO-CCSD(T) less its local MP2 in triple zeta, with its normal cut-offs, but for a tight one on pairs and looser ones on triples. The bases are jun-cc-pV(n+d)Z for H, B to F and Al to Cl, cc-pwCVnZ for the d block, and aug-cc-pwCVnZ less its highest diffuse shell for the heavier p block, with core potentials from Cu on. The d block's outer cores and the heavier p block's d shells are correlated, and other cores are frozen. On 14 small reactions of ours, the local approximation was 0.014 eV (0.6% of their mean size) from canonical CCSD(T) on average, and at most 0.04 eV (3%), and bound every complex a little too weakly.", "water": "With outer waters, a water molecule's chemical potential is the step from (H₂O)₁₂ to (H₂O)₁₃, by the means of about 16 searches of each. Without them, it's that of one molecule in the continuum, at 55.34 mol/L.", "electrons": "The electron is at the standard hydrogen electrode, with H₂ gas at 1 bar calculated in the same method.", "properties": "Charges, spins and Wiberg's bond orders are of ωB97M-V's orbitals in SMD, in intrinsic atomic orbitals that are built on the free atoms' Hartree–Fock orbitals. The frontier levels are that calculation's too, where the lowest empty one is often a diffuse state, and the dipole is about the centre of mass.", "tests": "Of 464 species that were searched again with twice the starts, 13 came out over 14 kJ/mol lower with outer waters, which is 2.5 powers of ten in a constant, and 13 as much higher. The largest fall was 25 kJ/mol. Of 925 searches of outer waters on ions that had several, 1 ended over 25 kJ/mol above their middle one, or the lower of two. Such a stray is left out, but wouldn't be noticed in a complex with a ligand, which nearly always has only one. In 189 reactions with no outer waters, ωB97M-V/def2-QZVPPD was 2.9 kJ/mol from the main method on average (4.2% of their free energies' mean size). In 189 reactions with no outer waters, ωB97M-V by Psi4 was 0.9 kJ/mol from the main method on average (1.3% of their free energies' mean size).", "runs": "The runs below include those on rival forms, whose warnings needn't apply to the forms that are used."}, "results": [{"model": "with 12 outer waters", "equation": "[SbF₄(OH)₂]⁻ + 2 H⁺ + 2 e⁻ ⇌ [SbF₄(H₂O)]⁻ + H₂O", "known_error": "Against 76 potentials that were measured, or follow from measured constants, ωB97M-V's values with 12 outer waters were 0.20 V off on average (34% of their mean size), with a mean error of +0.12. The other methods' average misses were: PBE0-D3(BJ) 0.19, r²SCAN-D4 0.31, CCSD(T) 0.08 (on 12). Between like-charged cases that differ only in the ion or the ligand, the 104 changes were off by 35% of their measured mean size, and 96% of the 83 of 0.2 V or more had the right sign. Within one oxidation state, the 46 changes were off by 14% of their measured mean size, and 100% of the 35 of 0.2 V or more had the right sign. The check of ωB97M-V, whose marks were 0.3 V, 50% and 85%, was passed. For the 6 with this case's charges, the mean error was +0.17, with a standard deviation of 0.39. For the 2 with this ion, the mean error was +0.01. Too few have this ligand to give an error for those.", "scatter": "Independent searches of one solute's outer waters scatter by about 6 kJ/mol, which here is a standard deviation of about 0.04 in the value.", "standard potential against the hydrogen electrode, in V": {"ωB97M-V": 0.6, "PBE0-D3(BJ)": 0.62, "r²SCAN-D4": 0.53, "CCSD(T)": 0.49}, "agreement": "The 4 methods agree in sign, and span 0.13, or 22% of ωB97M-V's value. They share the structures and the model of the water, whose errors aren't in that spread."}, {"model": "with no outer waters", "equation": "[SbF₄(OH)₂]⁻ + 2 H⁺ + 2 e⁻ ⇌ [SbF₄(H₂O)]⁻ + H₂O", "known_error": "Against 76 potentials that were measured, or follow from measured constants, ωB97M-V's values with no outer waters were 0.47 V off on average (83% of their mean size), with a mean error of +0.43. The other methods' average misses were: PBE0-D3(BJ) 0.36, r²SCAN-D4 0.27, LC-ωPBE-D3(BJ) 0.44, CCSD(T) 0.29 (on 12). Between like-charged cases that differ only in the ion or the ligand, the 104 changes were off by 29% of their measured mean size, and 99% of the 83 of 0.2 V or more had the right sign. Within one oxidation state, the 46 changes were off by 18% of their measured mean size, and 100% of the 35 of 0.2 V or more had the right sign. The check of ωB97M-V, whose marks were 0.3 V, 50% and 85%, was missed. For the 6 with this case's charges, the mean error was +0.29, with a standard deviation of 0.45. For the 2 with this ion, the mean error was +0.18. Too few have this ligand to give an error for those.", "standard potential against the hydrogen electrode, in V": {"ωB97M-V": 0.48, "PBE0-D3(BJ)": 0.51, "r²SCAN-D4": 0.35, "LC-ωPBE-D3(BJ)": 0.4, "CCSD(T)": 0.38}, "agreement": "The 5 methods agree in sign, and span 0.16, or 33% of ωB97M-V's value. They share the structures and the model of the water, whose errors aren't in that spread.", "in_another_continuum": {"ωB97M-V in C-PCM": 0.46}}], "change_per_unit_of_pH_V": -0.059, "free_energy's_parts_kJ_per_mol, with H₂ as the reductant": {"ωB97M-V energy in a vacuum": -20.9, "ωB97M-V SMD solvation": -84.0, "B3LYP-D4 nuclear motion, with spin and symmetry": 11.3, "total with no outer waters": -93.5, "ωB97M-V change to the model with outer waters": -21.7, "total with 12 outer waters": -115.1}, "second_search": {"about": "The species were searched again, with twice the starts and other random numbers, and their outer waters once more. The record's other values are the first search's.", "equation": "[SbF₄(OH)₂]⁻ + 2 H⁺ + 2 e⁻ ⇌ [SbF₄(H₂O)]⁻ + H₂O", "ωB97M-V's standard potential against the hydrogen electrode, in V": {"with 12 outer waters": 0.51, "with no outer waters": 0.49}, "ωB97M-V_free_energy_above_the_first_search's_form_with_no_outer_waters_kJ_per_mol": {"[SbF₄(OH)₂]⁻": 0.5, "[SbF₄(H₂O)]⁻": -0.4}}, "species": [{"species": "[SbF₄(OH)₂]⁻", "spin": "singlet", "coordination_number": 6, "shape": "octahedral", "opposite_each_other": ["F and F", "F and OH", "F and OH"], "bonds_to_the_centre": [{"donor": "F", "B3LYP-D4_lengths_Å": [1.957, 1.959, 1.962, 1.965], "ωB97M-V_bond_orders": [0.49, 0.48, 0.49, 0.48]}, {"donor": "OH", "B3LYP-D4_lengths_Å": [1.97, 1.97], "ωB97M-V_bond_orders": [0.65, 0.65]}], "ωB97M-V_charges_e": {"Sb": 2.58, "F, on average": -0.64, "OH, on average": -0.5}, "most_positive_proton": {"on": "O", "ωB97M-V_charge_e": 0.413, "B3LYP-D4_bond_length_Å": 0.973}, "ωB97M-V_levels_eV": {"highest filled": -11.593, "lowest empty": 0.072}, "ωB97M-V_dipole_D": 5.42, "ωB97M-V_SMD_solvation_energy_kJ_per_mol": -249.1, "CCSD_T1_diagnostic": 0.0145, "B3LYP-D4_zero_point_energy_kJ_per_mol": 90.2, "symmetry_number": 2, "searched": {"relaxations by the learned potential": 176, "constitutions ranked by DFT": 3, "forms that DFT began to relax": 10}, "B3LYP-D4_harmonic_wavenumbers_cm⁻¹": "102 153 162 174 221 227 238 242 255 267 272 501 509 555 561 602 603 954 975 3753 3758", "B3LYP-D4_atoms_Å": "Sb 0.000 0.000 0.000; F 1.511 1.196 -0.351; F -0.423 0.055 -1.910; F -1.647 -1.035 0.279; F -1.117 1.608 0.132; O 0.435 0.086 1.920; O 1.055 -1.608 -0.423; H -0.267 -0.327 2.452; H 1.456 -1.964 0.389", "its_clusters_with_outer_waters": [{"hydrogen_bonds_given_to_the_outer_waters": 2, "hydrogen_bonds_taken_from_them": 6, "ωB97M-V_charge_on_them_e": -0.1, "B3LYP-D4_bonds_to_the_centre_Å": {"F": [1.954, 1.97, 1.97, 1.987], "OH": [1.95, 1.955]}, "ωB97M-V_chemical_potential_less_that_with_no_outer_waters_kJ_per_mol": 9.7}], "the_first_cluster's_B3LYP-D4_atoms_Å": "Sb 0.000 0.000 0.000; F 1.410 1.084 -0.848; F -0.612 -0.445 -1.802; F -1.635 -0.940 0.624; F -1.147 1.587 -0.211; O 0.428 0.657 1.785; O 1.029 -1.662 -0.030; H 0.657 -0.088 2.423; H 1.790 -1.670 0.617; O 1.914 -0.080 5.807; H 2.238 0.817 5.532; H 2.680 -0.513 6.214; O 2.673 2.219 2.233; H 3.404 1.629 1.941; H 1.856 1.713 2.018; O 1.950 -2.687 -2.390; H 1.582 -2.329 -1.544; H 1.870 -3.649 -2.313; O -0.744 3.556 -2.161; H -1.622 3.918 -2.353; H -0.905 2.873 -1.482; O -1.200 -2.646 2.886; H -0.368 -2.208 3.169; H -1.465 -2.138 2.100; O -4.232 0.032 0.172; H -4.828 -0.676 0.458; H -3.337 -0.321 0.337; O 1.135 -1.258 3.481; H 1.936 -1.547 2.988; H 1.446 -0.867 4.337; O 2.660 2.390 4.938; H 2.704 2.342 3.945; H 3.542 2.675 5.219; O 4.492 -1.721 -2.530; H 3.595 -2.140 -2.476; H 5.065 -2.285 -1.989; O 4.586 0.421 1.294; H 4.525 0.544 0.304; H 5.526 0.475 1.520; O 4.134 0.723 -1.324; H 3.166 0.826 -1.250; H 4.266 -0.153 -1.766; O 3.112 -1.803 1.680; H 3.738 -1.040 1.568; H 3.643 -2.609 1.597"}, {"species": "[SbF₄(H₂O)]⁻", "spin": "singlet", "coordination_number": 5, "shape": "distorted square pyramidal", "opposite_each_other": ["F and F", "F and H₂O"], "bonds_to_the_centre": [{"donor": "F", "B3LYP-D4_lengths_Å": [1.998, 2.022, 2.117, 2.118], "ωB97M-V_bond_orders": [0.53, 0.5, 0.41, 0.41]}, {"donor": "H₂O", "B3LYP-D4_lengths_Å": [2.751], "ωB97M-V_bond_orders": [0.12]}], "ωB97M-V_charges_e": {"Sb": 1.75, "F, on average": -0.71, "H₂O": 0.07}, "most_positive_proton": {"on": "O", "ωB97M-V_charge_e": 0.419, "B3LYP-D4_bond_length_Å": 0.971}, "ωB97M-V_levels_eV": {"highest filled": -9.657, "lowest empty": 1.053}, "ωB97M-V_dipole_D": 9.25, "ωB97M-V_SMD_solvation_energy_kJ_per_mol": -302.2, "CCSD_T1_diagnostic": 0.0157, "B3LYP-D4_zero_point_energy_kJ_per_mol": 76.2, "symmetry_number": 1, "searched": {"relaxations by the learned potential": 352, "constitutions ranked by DFT": 5, "forms that DFT began to relax": 10}, "other_forms": [{"form": "[SbF₄]⁻", "spin": "singlet", "shape": "seesaw", "donors": {"F": 4}, "free_energy_above_it_with_no_outer_waters_kJ_per_mol": {"ωB97M-V": -15.9, "PBE0-D3(BJ)": -16.1, "r²SCAN-D4": -13.9, "LC-ωPBE-D3(BJ)": -18.8}}], "B3LYP-D4_harmonic_wavenumbers_cm⁻¹": "41 62 88 103 141 151 205 215 249 292 332 352 381 455 502 1570 3758 3838", "B3LYP-D4_atoms_Å": "Sb 0.000 0.000 0.000; F -0.530 -1.871 -0.554; F -0.602 0.637 -1.796; F -2.051 0.260 0.456; F 1.792 -0.377 -1.064; O 0.406 2.721 -0.019; H 1.161 2.926 0.556; H 0.688 3.003 -0.904", "its_clusters_with_outer_waters": [{"hydrogen_bonds_given_to_the_outer_waters": 2, "hydrogen_bonds_taken_from_them": 8, "ωB97M-V_charge_on_them_e": -0.27, "B3LYP-D4_bonds_to_the_centre_Å": {"F": [1.99, 2.055, 2.132, 2.201], "H₂O": [2.489]}, "ωB97M-V_chemical_potential_less_that_with_no_outer_waters_kJ_per_mol": -21.0}], "the_first_cluster's_B3LYP-D4_atoms_Å": "Sb 0.000 0.000 0.000; F -0.710 -1.541 1.159; F -0.318 -1.224 -1.536; F -2.119 0.408 -0.432; F 1.836 -1.084 -0.006; O 0.808 1.297 -1.965; H 1.604 1.826 -1.688; H 1.076 0.776 -2.767; O -0.603 -4.721 -1.400; H -1.288 -4.246 -0.862; H -0.901 -4.620 -2.316; O -1.663 -2.192 -3.660; H -1.180 -1.943 -2.847; H -1.644 -1.355 -4.184; O 1.859 -3.431 -1.517; H 1.819 -2.607 -0.989; H 0.990 -3.875 -1.372; O 4.150 0.255 -0.231; H 4.687 -0.175 -0.913; H 3.334 -0.293 -0.164; O -1.820 1.982 -2.682; H -0.856 1.974 -2.497; H -2.167 1.456 -1.933; O 2.997 2.587 -1.069; H 3.510 1.787 -0.788; H 3.536 3.009 -1.755; O -3.643 -1.557 -1.638; H -3.147 -1.797 -2.447; H -3.127 -0.817 -1.253; O 1.244 -2.730 -4.123; H 0.267 -2.761 -4.115; H 1.506 -2.980 -3.201; O -1.357 0.286 -4.877; H -0.379 0.244 -4.788; H -1.628 0.884 -4.142; O 1.371 -0.037 -4.261; H 1.420 -1.031 -4.222; H 2.123 0.252 -4.799; O -3.735 0.347 1.752; H -4.406 1.036 1.634; H -3.173 0.407 0.950; O -2.438 -3.376 0.125; H -2.946 -2.805 -0.498; H -1.837 -2.743 0.573"}], "run_times": ["a search by a learned potential (OrbMol-v2, with a cheap continuum), with single points and forces by B3LYP-D4 in C-PCM water in PySCF, 2 runs (8 to 9 atoms): 88 to 92 s each on 8 vCPUs (AMD EPYC).", "relaxation of the likeliest forms by B3LYP-D4 in C-PCM water, in PySCF, 6 runs (3 to 9 atoms): 17 to 391 s each on 4 vCPUs (AMD EPYC).", "a search by a learned potential (OrbMol-v2, with a cheap continuum), with single points by B3LYP-D4 in C-PCM water in PySCF, 2 runs (3 to 8 atoms): 18 to 55 s each on 8 vCPUs (AMD EPYC).", "vibrations by B3LYP-D4 in C-PCM water, in PySCF, 8 runs (2 to 9 atoms): 5 to 205 s each on 4 vCPUs (AMD EPYC, Intel Xeon).", "def2-TZVPD single points in PySCF, in four functionals in SMD water, and in ωB97M-V also in C-PCM and a vacuum, 17 runs (2 to 9 atoms): 5 to 186 s each on 4 vCPUs (AMD EPYC, Intel Xeon).", "a search of outer waters by a learned potential (OrbMol-v2, with a cheap continuum), 6 runs (41 to 45 atoms): 478 to 702 s each on 32 vCPUs (AMD EPYC, Intel Xeon).", "relaxation with outer waters by B3LYP-D4 in C-PCM water, in PySCF, 6 runs (41 to 45 atoms): 370 to 1,097 s each on 16 vCPUs (AMD EPYC, Intel Xeon).", "vibrations with outer waters by B3LYP-D4 in C-PCM water, in PySCF, 6 runs (44 to 45 atoms): 976 to 1,762 s each on 32 vCPUs (AMD EPYC).", "def2-TZVPD single points in PySCF, in three functionals in SMD water, 6 runs (41 to 45 atoms): 482 to 820 s each on 16 vCPUs (AMD EPYC, Intel Xeon).", "a search by a learned potential (OrbMol-v2, with a cheap continuum), with single points and forces by B3LYP-D4 in C-PCM water in PySCF, 2 runs (8 to 9 atoms): 61 to 80 s each on 16 vCPUs (AMD EPYC).", "relaxation by B3LYP-D4 in C-PCM water, in PySCF (2 atoms): 17 s on 4 vCPUs (AMD EPYC)."]}